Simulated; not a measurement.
{"fragment": "SiH3SiHSiH3", "formula": "Si3H7", "face": "CoSi(100)", "about": "Part of a network of reactions for the thermal atomic layer deposition of CoSi on itself. The slab was cut from the crystal at rev-vdW-DF2's lattice (a = 4.419 Å), and is 7.5 Å thick, with its lowest 50% of atoms held and Co and Si outermost. In rev-vdW-DF2 it had the lowest surface energy, by only 1 to 3%, of 29 endings of 6 low-index faces that aren't polar, each in its smallest cell, at chemical potentials midway between those of the film's equilibria with its two neighbouring solids. In rev-vdW-DF2's tests of this slab with Cl, CO and an adatom, a finer k-mesh than the energies' moved an energy of adsorption by up to 0.008 eV (0.5%), a wider cell (where the site was the same) by 0.005 eV (0.3%), and more held layers by 0.01 eV (0.7%), where the percentages are of those energies' mean size. The clean slab has no moment in rev-vdW-DF2, but r²SCAN+rVV10 has a magnetic state that is 20 meV an atom lower, which isn't used.", "method": "Plane-wave PAW DFT. rev-vdW-DF2 made the structures and vibrations, from starts that learned potentials proposed, and r²SCAN+rVV10, optB88-vdW and RPBE are single points on those structures. optB88-vdW is close kin to rev-vdW-DF2, so their agreement shows little, and RPBE has no dispersion, so it binds large fragments too weakly. A star marks what is adsorbed. Each fragment is alone in its cell on a clean face, where a film that grows is crowded and rough. Energies are electronic, with no zero-point energy unless they say so. The slab is Co48Si48, with its lowest 48 atoms held, in a cell of 1.17 nm² by 25 Å, with a dipole correction. Its k-mesh is 2×2 shifted for structures and 3×3 for energies, which are extrapolated from a Gaussian smearing of 0.2 eV. Each energy had a search for lower electronic states. rev-vdW-DF2's also tested for a magnet, and the other methods have spin only where it found one. Free molecules and solids were relaxed in rev-vdW-DF2 too, in cells and meshes of their own, and each method has one cutoff for them and the slab. Atoms count as bonded within 1.22 times the sum of their covalent radii plus 0.1 Å, and hollows of different stacking aren't told apart. Wavenumbers are with the slab held still, so by the reduced mass the stretch of a bond to one of its atoms is too low, by up to about half where that atom is much the lighter.", "search": "The learned potential PET-MAD relaxed 112 starts, which were made by docking it at random sites. It then tried 64 changes to the lowest. Another learned potential relaxed 144 more starts. DFT relaxed 2 of the proposed structures.", "known_errors": ["Against 9 binding energies of H, O and small molecules on Ru, Rh and Ir, derived from measurements, the mean absolute error was 0.33 eV (29% of the mean size) in rev-vdW-DF2, 0.49 (43%) in r²SCAN+rVV10, 0.33 (29%) in optB88-vdW and 0.29 (25%) in RPBE. In rev-vdW-DF2, all of them were too strong. RPBE's error is mostly that of NH₃ and two alkanes, which it binds too weakly or not at all. In rev-vdW-DF2, 7 differences between them of over 0.2 eV (0.61 on average) were 25% off, and 100% had the right sign. So rev-vdW-DF2 missed our pass mark (0.2 eV and 25%, with differences under 50% off and 85% right in sign). Trends between faces are barely tested. No measured case had a halogen, a precursor or a large ligand, or was on Mo or a compound.", "A random 75 early fragments were searched again, about three times as hard and from another seed. In rev-vdW-DF2 that found a state over 0.1 eV lower (3% of a mean formation energy) in 6 of them, by at most 0.8 eV. The larger ones among them had had about 50 to 65 starts on PET-MAD, where later ones have 112."], "first_starts_that_became_something_else_on_PET-MAD": {"SiH3SiHSiH2* + H*": 6, "SiH3SiH* + SiH3*": 5, "SiH3SiH2SiH2*": 2, "SiH3SiSiH3* + H*": 2, "others": 3}, "formation_energy_eV": {"reaction": "3 SiH4(g) → SiH3SiHSiH3* + 2.5 H2(g)", "rev-vdW-DF2": -3.5, "r²SCAN+rVV10": -3.95, "optB88-vdW": -3.07, "RPBE": -2.16, "range": "1.79 eV, 56% of their mean size (0.88 eV without RPBE)", "signs": "agree"}, "in_rev-vdW-DF2": {"bonded": "Si to 1 Co and 1 Si; H to 1 Co (×3); Si to 2 Co and 3 Si; Si to 1 Co", "bonds_to_the_slab_Å": {"Si1–Co(s)": [2.3], "Si1–Si(s)": [2.81], "H3–Co(s)": [1.54], "Si5–Co(s)": [2.29, 2.42], "Si5–Si(s)": [2.78, 2.8, 2.83], "H6–Co(s)": [1.56], "Si7–Co(s)": [2.32], "H8–Co(s)": [1.54]}, "own_bonds_Å": {"Si1–H2": 1.51, "Si1–H3": 1.8, "Si1–H4": 1.5, "Si1–Si5": 2.43, "Si5–H6": 1.83, "Si5–Si7": 2.38, "Si7–H8": 1.87, "Si7–H9": 1.5, "Si7–H10": 1.5}, "bader_charge_e": 0.06, "bader_charges_e": {"Si1": 1.66, "Si5": 0.27, "Si7": 1.62}, "work_function_eV": {"clean": 4.79, "with_it": 4.84}, "d_band_centre_of_the_bonded_atoms_when_clean_eV": -1.12, "largest_move_of_a_slab_atom_Å": 0.18, "wavenumbers_cm-1": "94 107 143 185 197 227 259 352 397 403 426 448 451 475 525 642 652 654 668 700 876 890 906 1664 1767 1769 2062 2084 2104 2111", "poses_and_their_eV_above_it_on_the_structures_mesh": [["Si to 1 Co and 1 Si; H to 1 Co (×3); Si to 2 Co and 3 Si; Si to 1 Co", 0.0], ["Si to 1 Co and 1 Si (×2); H to 1 Si; Si to 2 Co and 3 Si; H to 1 Co", 0.52]], "structure_Å": "Si1 0.00 0.00 2.11; H2 -1.18 0.57 2.85; H3 0.71 1.53 1.48; H4 1.10 -0.19 3.11; Si5 -0.76 -2.21 1.42; H6 -2.56 -2.01 1.61; Si7 0.16 -4.26 2.18; H8 0.68 -5.90 1.45; H9 -0.71 -4.94 3.20; H10 1.47 -3.95 2.85; Si(s) 1.45 -1.16 -0.01; Co(s) 0.40 1.00 0.07; Co(s) -0.16 -2.72 -0.86; Si(s) -1.22 -0.47 -0.73; Si(s) -1.76 -4.32 -0.08; Co(s) -2.59 -2.15 0.06; Co(s) 0.40 -5.24 0.09"}, "run_times": ["a search for a fragment's poses with the learned potential PET-MAD (106 atoms): 774 s on 16 vCPUs (AMD EPYC).", "relaxations with a learned potential, and not DFT (106 atoms): 27 s on one shared H100.", "rev-vdW-DF2 relaxation of a slab, 3 runs (96 to 106 atoms): 26 to 116 s each on 16 vCPUs (AMD EPYC).", "rev-vdW-DF2 single point on a slab, with a search for lower electronic states, 3 runs (96 to 106 atoms): 18 to 587 s each on 16 vCPUs (AMD EPYC).", "r²SCAN+rVV10 single point on a slab, with a search for lower electronic states, 2 runs (96 to 106 atoms): 173 to 186 s each on 16 vCPUs (AMD EPYC).", "optB88-vdW single point on a slab, with a search for lower electronic states, 2 runs (96 to 106 atoms): 42 to 73 s each on 16 vCPUs (AMD EPYC).", "RPBE single point on a slab, with a search for lower electronic states, 2 runs (96 to 106 atoms): 36 to 50 s each on 16 vCPUs (AMD EPYC).", "rev-vdW-DF2 force constants of an adsorbate by finite differences in the DFT code, 2 runs (106 atoms): 584 to 685 s each on 16 vCPUs (AMD EPYC)."]}